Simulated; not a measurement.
{"formula": "Sc2Al3Si2", "space_group": "C2/m", "property": "optical response and colour of a metal", "method": {"name": "r²SCAN", "program": "dft", "known_error": "In our tests on 21 metals, its reflectance near 633 nm missed the measured one by 4 percentage points in the median, but by 19 to 28 in copper, TiN and AuAl₂, and in an earlier test by 38 in VN."}, "notes": ["The spectrum is that of independent particles, without local fields or spin–orbit coupling. The free electrons' damping isn't calculated, but taken as 0.1 eV. The transitions between bands are smeared by 0.1 eV, and their lifetimes, which would smooth peaks and dips, are left out.", "A reflectance is a flat surface's at normal incidence, and the colour is that of its mirror reflection in daylight. They and ε are means over polarisations. The film is free-standing and has that mean ε, and the sunlight is AM1.5G. The sphere is far smaller than the wavelength, and a value for a range is a mean over photon energy.", "The lowest plasmon is taken as the first energy at which ε₁ rises through zero with an ε₂ under 2, or under 5 if that zero is sharp. The strongest peak of energy loss can lie far higher. Over 8 eV ε₁ often grazes zero, so the plasmon can be many eV wide, and another zero could have counted. Its energy hasn't been tested against measurement."], "structure": {"cell": {"a": 9.634, "b": 3.908, "c": 6.367, "beta": 99.04}, "sites": [["Sc", "4i", 0.3838, 0, 0.6795], ["Al", "2a", 0, 0, 0], ["Al", "4i", 0.3046, 0, 0.1353], ["Si", "4i", 0.097, 0, 0.6348]], "relaxed_in": "r²SCAN", "starting_structure": "a calculated one from the Alexandria database"}, "values": {"unscreened_plasma_energy_of_free_electrons_eV": 4.41, "least_unscreened_plasma_energy_over_polarisations_eV": 4.04, "polarisation_of_plasmon_and_onset": "in the direction in which the crystal conducts best", "lowest_plasmon_eV": 16.28, "interband_onset_eV": null, "reflectance_percent": {"450 nm": 57, "550 nm": 55, "633 nm": 57, "650 nm": 57}, "permittivity_at_633_nm": {"ε1": 3.7, "ε2": 28}, "interband_ε2": {"0.5 eV": 37, "0.75 eV": 32, "1 eV": 32, "1.25 eV": 30, "1.5 eV": 29, "2 eV": 27, "3 eV": 21, "5 eV": 10}, "colour_CIELAB": {"L*": 79, "a*": 1, "b*": -1, "C*": 2}, "sunlight_absorbed_by_an_opaque_piece_percent": 42, "daylight_through_a_10_nm_film_percent": 17, "width_of_hyperbolic_range_eV": 0.0, "absorption_of_a_small_sphere_in_water_um2_per_um3": {"400 to 700 nm": 11, "700 to 1350 nm": 4.3}, "mean_interband_ε2_from_800_to_2500_nm": 32}, "ground_state": {"method": "r²SCAN", "program": "dft", "energy_above_hull_meV_per_atom": 0, "magnetic_order": "none"}, "notes_on_the_results": {"notes": ["The free electrons' plasma energy is 4.41 eV (4.8 at 39° from a, 4.4 along b and 4.0 at 30° from c). The plasmon is given for light polarised in the direction in which the crystal conducts best. That polarisation's ε₁ first rises through zero at 0.99 eV, but with an ε₂ of 32 that is too damped to count as a plasmon. The lowest zero that is sharp, or has little loss, is the plasmon at 16.28 eV.", "For light polarised in the direction in which the crystal conducts best, the ε₂ of the transitions between bands is already over 1 at 0.3 eV, the lowest energy that is looked at, so no onset is given. A clear window, in which it stays under 1 just above the plasmon, is looked for only where the plasmon lies under 5 eV.", "At 633 nm, depending on the polarisation, the reflectance runs from 55 to 60%, a contrast of 5 points.", "The absorption of a small sphere of it in water has no strong, clear peak between 0.5 and 5 eV, but rises to 48 μm² per μm³ by 5 eV. The sphere's plasmon needs ε₁ near −3.5 and a small ε₂.", "From 2.47 eV to 2.83 eV, ε₁ is negative for one polarisation and positive for another, and that is the widest of several such stretches. But to count as hyperbolic it has to be larger in size than ε₂ in both, and no such range is 0.05 eV wide. Within that stretch it comes nearest at 2.69 eV, where ε is −2.5 + 26i at 23° from c and 2.2 + 23i at 14° from a."]}, "run_times": {"this_property": ["r²SCAN single point with independent-particle optics (7 atoms, 576 k-points, 46 empty bands): 12 min on 4 vCPUs (AMD EPYC)."]}}